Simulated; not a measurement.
{"formula": "TaW", "space_group": "Pm-3m", "property": "surface energy and work function", "of": {"face": "(1 1 0)", "termination": "TaW, with TaW at 2.28 Å beneath it as cut"}, "method": {"name": "r²SCAN on a slab", "program": "dft", "known_error": "In our r²SCAN tests, work functions were 0.2 eV too low on average and up to 0.7 (37 faces of 16 crystals), and five elements' mean surface energies within 21% of measurement; compounds' are untested."}, "notes": ["The surface stress is rough: in our test on one face of a metal, it went from 0.8 to 1.9 N/m with the mesh and the thickness.", "The cut breaks 27.2 Ta–W (2.79 Å), 13.6 Ta–Ta (3.23 Å) and 13.6 W–W (3.23 Å) bonds per nm², for the two new faces together.", "The slab is bare and stoichiometric. A learned potential (PET-OMat) chose its cut and starting positions, from which r²SCAN relaxed it. A reconstruction may have been missed, and no other thickness was tried.", "The values leave out spin–orbit coupling."], "values": {"surface_energy_J_per_m2": 3.08, "work_function_eV": 4.85, "tensile_surface_stress_averaged_over_directions_N_per_m": 4.6, "outer_atoms_move_out_from_slab_middle_A": {"Ta": -0.05, "W": -0.06}}, "structure": {"cell": {"a": 3.227}, "sites": [["Ta", "1a", 0, 0, 0], ["W", "1b", 0.5, 0.5, 0.5]], "relaxed_in": "r²SCAN", "starting_structure": "a calculated one from the Open Quantum Materials Database", "slab": {"atoms": 14, "thickness_A": 16.0, "surface_cell": {"a": 3.23, "b": 4.56, "gamma": 90.0}}}, "ground_state": {"method": "r²SCAN", "program": "dft", "energy_above_hull_meV_per_atom": 9, "magnetic_order": "none"}, "notes_on_the_results": {"notes": ["The remaining notes are on the crystal's structure and ground state.", "The crystal lies 9 meV per atom above another structure of this formula, one from OQMD in space group Imma."]}, "run_times": {"this_property": ["The learned potential PET-OMat, first guess at the structure, which DFT may not use (2 atoms): 10 s on 4 vCPUs (AMD EPYC).", "The learned potential PET-OMat, screening and relaxations of candidate slabs, 3 runs (at most 112 atoms): from 26 s (1 face) to 49 s (7 faces) on 16 vCPUs (AMD EPYC), summing to 1.7 min.", "r²SCAN relaxation in a fixed cell, 5 runs (cell with vacuum): from 15 s (10 atoms, 144 k-points, 5 steps) to 34 s (32 atoms, 40 k-points, 5 steps) on 16 vCPUs (AMD EPYC), summing to 1.9 min.", "r²SCAN single point, 3 runs (cell with vacuum): from 19 s (14 atoms, 204 k-points) to 43 s (32 atoms, 84 k-points) on 16 vCPUs (AMD EPYC), summing to 90 s.", "r²SCAN single point, 7 runs: from 12 s (2 atoms, 6,069 k-points) to 49 s (4 atoms, 2,940 k-points) on 4 vCPUs (AMD EPYC), summing to 3.5 min.", "Together these used 96 vCPU-minutes.", "These runs were for 5 cuts of its faces together."]}}